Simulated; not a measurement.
{"formula": "CuTa2O6", "space_group": "C2/m", "property": "magnetic ground state among collinear orders", "method": {"name": "r²SCAN", "program": "dft", "known_error": "On insulators without a U in our tests, it told rightly whether a magnet has a net moment or is an antiferromagnet in 124 of 135, missed measured ordered moments by 0.4 μB on average, and gave an order to 9 of 22 that really have none. Its competing phases and elements may have used any of our builds. Put on one zero, their energies agreed within 0.13 meV per atom in nine of ten, but about one magnetic run in fifty ended in another state."}, "notes": ["The moments are spins alone, and a site's is that within a sphere whose radius is about 0.4 of its atom's shortest bond.", "A label such as O1 counts that element's sites, in the structure's order.", "The values with spin–orbit coupling rest on a further run, with no atom moved and the spins started along c. All the others leave it out."], "caution": "Some of these results are doubtful; see the notes after them.", "structure": {"cell": {"a": 9.785, "b": 3.788, "c": 6.379, "beta": 113.74}, "sites": [["Cu", "2a", 0, 0, 0], ["Ta", "4i", 0.1834, 0, 0.6498], ["O", "4i", 0.0108, 0, 0.7111], ["O", "4i", 0.3035, 0, 0.4293], ["O", "4i", 0.3451, 0, 0.9163]], "relaxed_in": "r²SCAN", "starting_structure": "a calculated one from the Open Quantum Materials Database"}, "values": {"magnetic_order": "antiferromagnetic", "kind_of_order_is_decided_in_this_method": true, "net_moment_μB_per_formula_unit": 0.0, "site_moments_μB": {"Cu": [0.69, -0.69], "O1": [0.05, -0.05], "O3": [0.04, -0.04]}, "with_spin_orbit": {"sizes_of_spin_moments_μB": {"Cu": 0.68}}, "without_it_on_the_same_k_points": {"sizes_of_spin_moments_μB": {"Cu": 0.69}}, "list_of_orders": [{"order": "the ground state's order (spins opposed in none of the Cu–Cu pairs at 3.79 Å, all at 5.25 Å and all at 6.38 Å)", "energy_meV_per_magnetic_atom": -8.0}, {"order": "spins opposed in none of the Cu–Cu pairs at 3.79 Å, none at 5.25 Å and all at 6.38 Å", "energy_meV_per_magnetic_atom": -8.0}, {"order": "spins opposed in all of the Cu–Cu pairs at 3.79 Å, half at 5.25 Å and all at 6.38 Å", "energy_meV_per_magnetic_atom": -5.6}, {"order": "spins opposed in none of the Cu–Cu pairs at 3.79 Å, all at 5.25 Å and none at 6.38 Å", "energy_meV_per_magnetic_atom": -1.3}, {"order": "parallel spins", "energy_meV_per_magnetic_atom": 0}]}, "ground_state": {"method": "r²SCAN", "program": "dft", "energy_above_hull_meV_per_atom": 86}, "notes_on_the_results": {"notes": ["By their coarse meshes of k-points, the list's energies can be several meV off.", "Another structure of this formula, one from OQMD in space group Pmmm, lies 83 meV per atom below the crystal.", "Another structure of this formula, one from the Materials Project in space group P4_2/mnm, lies 45 meV per atom below the crystal.", "Spins are parallel out to 3.79 Å, and opposed in all of the Cu–Cu pairs at 5.25 Å and in all at 6.38 Å.", "This is the lowest state found from seven collinear starts. The list's distances and energies, per Cu, are from rougher runs with fewer k-points, on the structure relaxed from parallel spins. With the full k-points, and relaxed only where that promised a gain, this state lies 8.0 meV per Cu below parallel spins. Relaxing this order promised next to no gain, so its structure is the one to which the parallel start relaxed. The list leaves out further states, from +1.3 up.", "Without a U, the gap in r²SCAN of a compound with moments on an open d shell can be several times too narrow."]}}